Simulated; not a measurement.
{"formula": "Ag3In3SnS8", "space_group": "R-3m", "property": "electric field gradients and quadrupole couplings", "method": {"name": "r²SCAN", "program": "dft", "known_error": "In our tests on 74 crystals, 83 quadrupole couplings of various elements lay typically 10% from the measured ones, and within 25% four times in five, though small ones can be far off."}, "notes": ["The gradients are for atoms at rest. Vzz is the tensor's principal value of largest size. A coupling is the size of eQVzz/h, for the isotope's tabulated quadrupole moment Q (Stone, IAEA, INDC(NDS)-0833, 2021). A site's number counts its element's sites in the structure's order.", "Spin–orbit coupling is left out, which can move the gradients at and beside In and Sn. In our tests it moved some heavy elements' by next to nothing, and Bi's in Bi₂Se₃ by over half.", "The remaining notes are on the crystal's structure and ground state.", "r²SCAN puts Cu's and Ag's filled d levels too high, so such a compound's gap is typically 0.6 to 1.1 eV too narrow, and can close."], "structure": {"cell": {"a": 7.538, "c": 19.303}, "sites": [["Ag", "9d", 0.5, 0, 0.5], ["In", "9e", 0.5, 0, 0], ["Sn", "3a", 0, 0, 0], ["S", "6c", 0, 0, 0.2581], ["S", "18h", 0.1612, 0.8388, 0.077]], "relaxed_in": "r²SCAN", "starting_structure": "a calculated one from the Alexandria database"}, "values": {"sites": {"Ag": {"Vzz_1e21_V_per_m2": 1.38, "asymmetry": 0.17}, "In": {"Vzz_1e21_V_per_m2": -2.69, "asymmetry": 0.78, "Vzz_axis": "towards a neighbouring S", "isotope": "115In", "quadrupole_coupling_size_MHz": 50.2, "highest_NQR_line_MHz": 7.94}, "Sn": {"Vzz_1e21_V_per_m2": -0.164, "asymmetry": 0.0}, "S1": {"Vzz_1e21_V_per_m2": -0.85, "asymmetry": 0.0, "isotope": "33S", "quadrupole_coupling_size_MHz": 1.43, "highest_NQR_line_MHz": 0.713}, "S2": {"Vzz_1e21_V_per_m2": 2.25, "asymmetry": 0.45, "isotope": "33S", "quadrupole_coupling_size_MHz": 3.78, "highest_NQR_line_MHz": 1.95}}}, "ground_state": {"method": "r²SCAN", "program": "dft", "energy_above_hull_meV_per_atom": 35, "magnetic_order": "none"}, "notes_on_the_results": {"notes": ["By Löwdin's projections, In's p orbital along the axis of Vzz holds 0.52 electrons, and the two across it 0.51 each on average. These counts move charge from anions to cations, so they compare only between sites with like neighbours, and to about 0.03 electron. In our tests an imbalance of under 0.2 electron followed the gradient poorly."]}, "run_times": {"this_property": ["r²SCAN single point with electric field gradients (15 atoms, 5×5×5 k-mesh): 13 s on 4 vCPUs (AMD EPYC).", "r²SCAN single point (15 atoms, 5×5×5 k-mesh): 17 s on 4 vCPUs (AMD EPYC).", "Together these used 2.0 vCPU-minutes."]}}